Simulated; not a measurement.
{"formula": "NaLi2AsS4", "space_group": "I-42m", "property": "effective masses", "method": {"name": "r²SCAN without spin–orbit coupling or phonons, as the bare bands' conductivity masses, averaged over each edge's carriers at 300 K", "program": "The DFT code and BoltzTraP2 26.3.1", "known_error": "In our tests against HSE06 with spin–orbit coupling, r²SCAN's mean masses were 8% off for the electrons of 12 semiconductors and 13% off for the holes of nine, which were mostly too light."}, "notes": ["A carrier's mass is the harmonic mean over directions.", "The distance to the next band is the least at one k-point, among the states within 0.1 eV of the edge.", "Coordinates of k are in the reciprocal axes of the conventional cell.", "The remaining notes are on the crystal's structure and ground state.", "The gap in r²SCAN is typically 20 to 30% too narrow, by our tests."], "values": {"electron_mass_mₑ": 0.67, "electron_masses_by_direction_mₑ": {"in the ab plane": 0.73, "along c": 0.57}, "electron_density_of_states_mass_mₑ": 0.65, "effective_density_of_conduction_states_at_300_K_per_cm3": 1.3e+19, "conduction_bottom_at": "zone-boundary point k = (0, 0, 1)", "distance_to_the_next_conduction_band_eV": 2.08, "hole_mass_mₑ": 2.8, "hole_masses_by_direction_mₑ": {"in the ab plane": 3.5, "along c": 2.0}, "hole_density_of_states_mass_mₑ": 3.9, "effective_density_of_valence_states_at_300_K_per_cm3": 1.9e+20, "valence_top_at": "zone-boundary point k = (0, 0, 1)", "distance_to_the_next_valence_band_eV": 0.04}, "structure": {"cell": {"a": 6.32, "c": 8.416}, "sites": [["Na", "2a", 0, 0, 0], ["Li", "4d", 0, 0.5, 0.25], ["As", "2b", 0, 0, 0.5], ["S", "8i", 0.201, 0.201, 0.3546]], "relaxed_in": "r²SCAN", "starting_structure": "a calculated one from the Alexandria database"}, "ground_state": {"method": "r²SCAN", "program": "dft", "energy_above_hull_meV_per_atom": 0, "magnetic_order": "none"}, "run_times": {"this_property": ["r²SCAN single point with band energies (8 atoms, 75 k-points, bands at 40 k-points): 9 s on 4 vCPUs (Intel Xeon).", "r²SCAN single point with band energies, 4 runs (8 atoms, 75 k-points): from 5 s (bands at 320 k-points) to 10 s (bands at 185 k-points) on 16 vCPUs, summing to 31 s.", "BoltzTraP2, band interpolation and Boltzmann transport (8 atoms, 4 bands, 418 irreducible k-points): 5 s on 4 vCPUs (Intel Xeon).", "Together these used 9.2 vCPU-minutes."]}}